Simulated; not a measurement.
{"formula": "NpOBr2", "space_group": "Cm", "property": "refractive index and optical absorption", "method": {"name": "r²SCAN+rVV10 by independent particles, moved to HSE06's gap, without excitons, local fields, phonons or spin–orbit coupling", "program": "dft", "known_error": "We have no test on magnets, and in our tests on 54 other crystals with direct gaps over 1.2 eV, it missed the refractive index measured below the gap by 3% on average."}, "notes": ["Spin–orbit coupling, which is left out, splits a partly filled f shell, and may change the gap and this spectrum markedly.", "The onsets share the error of HSE06's gap. We have no test on such magnets, and in our tests on four magnetic dioxides of actinides HSE06 missed the measured gap by 0.3 eV on average.", "The remaining notes are on the crystal's structure and ground state.", "A partly filled 5f shell has several states in r²SCAN, and a calculation can end in one that is up to 0.1 eV per atom above the lowest, with another gap and another ranking of the magnetic orders.", "The ground state's moments on neptunium are the spins alone, without the orbital moments that spin–orbit coupling brings. The real moments on neptunium, and their order, may be quite different, or they may vanish.", "r²SCAN puts the filled 5f levels of neptunium too high and the empty ones too low, so the real gap may be much wider than r²SCAN's, as it was by 1.5 to 2 eV in our tests of three dioxides.", "With spin–orbit coupling a gap in r²SCAN+rVV10 is usually too narrow, so it needn't be nearer the real one than the gap without.", "r²SCAN+rVV10 can choose the wrong magnetic order, or give one to a crystal that really has none."], "caution": "Some of these results are doubtful; see the notes after them.", "structure": {"cell": {"a": 6.604, "b": 3.942, "c": 7.579, "beta": 107.23}, "sites": [["Np", "2a", 0, 0, 0], ["O", "2a", 0.3177, 0, 1], ["Br", "2a", 0.5598, 0, 0.7148], ["Br", "2a", 0.7537, 0, 0.285]], "relaxed_in": "r²SCAN+rVV10", "starting_structure": "a calculated one from the Alexandria database"}, "values": {"refractive_index_at_long_wavelengths": 2.21, "electronic_permittivity": 4.88, "refractive_index_at_589_nm": 2.36, "refractive_index_at_589_nm_by_polarisation": {"perpendicular to the ab plane": 2.23, "along b": 2.28, "along a": 2.54}, "birefringence_at_long_wavelengths": 0.197, "birefringence_at_589_nm": 0.317, "abbe_number": null, "onset_of_direct_absorption_at_1_per_μm_eV": 2.77, "onset_above_band_gap_eV": 0.16, "onset_of_direct_absorption_at_10_per_μm_eV": 2.82, "direct_absorption_at_589_nm_per_μm": 0, "efficiency_of_an_ideal_solar_cell_0.5_μm_thick_by_direct_absorption_percent": 7.7}, "ground_state": {"method": "r²SCAN+rVV10", "program": "dft", "energy_above_hull_meV_per_atom": 0, "magnetic_order": "antiferromagnetic"}, "notes_on_the_results": {"notes": ["Every transition is moved up by 1.56 eV, which makes the least direct gap 2.62 eV, as in HSE06. That is also its band gap, to within 0.02 eV.", "The transition across r²SCAN+rVV10's least direct gap is forbidden or nearly so: its Kane energy 2|p|²/m is under 0.01 eV. No transition at that point up to 3.0 eV higher has a mean Kane energy of 1 eV.", "Some polarisation reaches 1 per μm at 2.76 eV, and at 2.92 eV all of them do, a spread of 0.16 eV. The first polarisation lies along a and the last perpendicular to the ab plane, 90° apart.", "Up to 10 eV, the mean ε₂, smoothed by 0.1 eV, has 5 peaks, of which the lowest in energy and the most prominent are 3.3 at 2.9 eV, 3.1 at 5.9 eV, 3.2 at 7.1 eV and 6.3 at 9.3 eV.", "The mean index rises by 0.2077 from 656 to 486 nm, for an Abbe number of 6.5, which doesn't count, since the crystal absorbs at or near those wavelengths.", "Sunlight (AM1.5G) offers 5.0 mA/cm² above the band gap of 2.60 eV, of which a film 500 nm thick on a mirror, with no reflection at its front, absorbs 3.7. With only the radiative loss of a perfect absorber with that gap, a film's efficiency would be 7.7%. That is as uncertain as the absorption near the edge.", "The shift exceeds the gap that it corrects, so the strength of the absorption near the edge is uncertain. Where that absorption is strong, the index is uncertain too, even at long wavelengths. In a magnet one shift for all transitions is crude, and those within an ion's own shell, which colour many such crystals, are missing. Local fields would lower the index and the absorption most for light polarised perpendicular to its layers. In our tests on four layered semiconductors, that index less the one within the layers was 0.2 to 0.6 too high, so a large birefringence may be half the real one, and a small one many times too small or of the wrong sign. With Np, spin–orbit coupling could lower the edge by anything from almost nothing to about 1.2 eV, and no value from this spectrum is corrected for that. If p, d or f levels of Np form a band edge, spin–orbit coupling mixes them, which can brighten a weak or forbidden transition, though not one that parity forbids, and can shrink the spread between polarisations. r²SCAN+rVV10 misplaces the f levels of Np, so the transitions from or to them are unreliable.", "The remaining notes are on the crystal's structure and ground state.", "Against the structure on which the magnetic orders were first compared, the lowest one's relaxation strains the crystal by up to 3.5% and shifts atoms by up to 0.09 Å."]}, "run_times": {"this_property": ["HSE06 single point with band energies, 2 runs (8 atoms, 48 k-points, bands at 5 k-points, spin-polarised): 4.2 to 4.6 min each on 16 vCPUs (Intel Xeon).", "PBEsol+U single point, 2 runs (8 atoms, 16 k-points, spin-polarised): 11 s each on 4 vCPUs (Intel Xeon).", "PBEsol+U search for the lowest filling of the orbitals (8 atoms, 16 k-points, spin-polarised, light settings): 39 s on 4 vCPUs (Intel Xeon).", "r²SCAN+rVV10 single point with independent-particle optics, 2 runs (8 atoms, 200 k-points, spin-polarised): 64 s (1 k-point for the optics, 37 empty bands) and 5.0 min (60 empty bands, k·p interpolation between the k-points) on 16 vCPUs (Intel Xeon).", "Together these used 4.0 vCPU-hours."]}}